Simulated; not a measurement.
{"series": "The Al vacancy on Al2Ca (C15)", "what_changes": "the face", "about": "These values are gathered from the members' own records, and the series may have further members that aren't given here. A pair of members is compared in the methods that have both. The methods disagree on it if two put it in opposite orders, each by more than any stated margin, and it's otherwise too close to tell if one is within that margin. Signs are counted likewise. A percentage is null where the mean size is within the margin. Agreement between methods doesn't show that they're right.", "quantities": [{"quantity": "its migration barrier in the easiest direction, in eV", "methods_and_checks": ["Plane-wave DFT, on the structures of each member's meta-GGA, which began from a learned potential's search. PBEsol and RPBE are single points. A migration barrier is the highest saddle of the lowest route found on which the defect advances without end, over the lowest form that has the same atoms, which needn't lie on that route. The faces are bare and relaxed, and are ideal cuts unless a note says otherwise. A plane's energy here is the mean of an ideal cut's two sides, so a single face of another plane can be lower. This method missed its lab check. The main method differed from 11 measured barriers of a metal's own adatom, on faces of Al, Cu, Ir, Rh and W, by 22% on average (9 too high), and gave no value for 1 more. Our limit for passing is 20%. Vacancies, formation energies and compounds' faces are unchecked."], "members": [{"member": "(100)", "note": "Its cell has 128 sites. In r²SCAN the Al vacancy on (100) rests at 0 K as Ca vacancy and Ca on Al's site, which is 0.19 eV lower, and its barrier counts from there. From the route's own lowest form its barrier is 0.69 eV in r²SCAN. In r²SCAN the Ca vacancy on (100) forms for under 0.15 eV, so in equilibrium this face wouldn't stay as it was cut.", "r²SCAN": 0.88, "PBEsol": 0.74, "RPBE": 0.82}, {"member": "(111)", "note": "Its cell has 60 sites. Its face's top atoms have shifted, to a form that DFT puts under the ideal cut. In r²SCAN the Ca vacancy on (111) forms for under 0.15 eV, so in equilibrium this face wouldn't stay in this form.", "r²SCAN": 2.54, "PBEsol": 2.37, "RPBE": 2.18}, {"member": "(311)", "note": "Its cell has 87 sites. In r²SCAN the Al adatom on (311) forms for under 0.15 eV, so in equilibrium this face wouldn't stay as it was cut.", "r²SCAN": 1.1, "PBEsol": 0.91, "RPBE": 0.94}], "agreement": {"margin": 0.05, "all methods": {"on_each_member's_sign": {"agree": 3, "disagree": 0}, "on_each_pair's_order": {"agree": 3, "disagree": 0}}, "PBEsol against r²SCAN": {"on_each_member's_sign": {"agree": 3, "disagree": 0}, "on_each_pair's_order": {"agree": 3, "disagree": 0}, "mean_difference": -0.167, "mean_absolute_difference_as_percent_of_the_mean_size": 11.1, "mean_absolute_difference_in_changes_between_members_as_percent_of_their_mean_size": 3.0}, "RPBE against r²SCAN": {"on_each_member's_sign": {"agree": 3, "disagree": 0}, "on_each_pair's_order": {"agree": 3, "disagree": 0}, "mean_difference": -0.193, "mean_absolute_difference_as_percent_of_the_mean_size": 12.8, "mean_absolute_difference_in_changes_between_members_as_percent_of_their_mean_size": 18.1}}}, {"quantity": "its activation energy in the easiest direction, with its effective formation from the bulk at the exact composition, in eV", "methods_and_checks": ["Plane-wave DFT, on the structures of each member's meta-GGA, which began from a learned potential's search. PBEsol and RPBE are single points. A migration barrier is the highest saddle of the lowest route found on which the defect advances without end, over the lowest form that has the same atoms, which needn't lie on that route. The faces are bare and relaxed, and are ideal cuts unless a note says otherwise. A plane's energy here is the mean of an ideal cut's two sides, so a single face of another plane can be lower. This method missed its lab check. The main method differed from 11 measured barriers of a metal's own adatom, on faces of Al, Cu, Ir, Rh and W, by 22% on average (9 too high), and gave no value for 1 more. Our limit for passing is 20%. Vacancies, formation energies and compounds' faces are unchecked."], "members": [{"member": "(100)", "note": "Its cell has 128 sites. In r²SCAN the Al vacancy on (100) rests at 0 K as Ca vacancy and Ca on Al's site, which is 0.19 eV lower, and its barrier counts from there. From the route's own lowest form its barrier is 0.69 eV in r²SCAN. In r²SCAN the Ca vacancy on (100) forms for under 0.15 eV, so in equilibrium this face wouldn't stay as it was cut.", "r²SCAN": 1.25, "PBEsol": 1.15, "RPBE": 1.14}, {"member": "(111)", "note": "Its cell has 60 sites. Its face's top atoms have shifted, to a form that DFT puts under the ideal cut. In r²SCAN the Ca vacancy on (111) forms for under 0.15 eV, so in equilibrium this face wouldn't stay in this form.", "r²SCAN": 3.95, "PBEsol": 3.58, "RPBE": 3.42}, {"member": "(311)", "note": "Its cell has 87 sites. In r²SCAN the Al adatom on (311) forms for under 0.15 eV, so in equilibrium this face wouldn't stay as it was cut.", "r²SCAN": 1.36, "PBEsol": 1.15, "RPBE": 1.15}], "agreement": {"margin": 0.05, "all methods": {"on_each_member's_sign": {"agree": 3, "disagree": 0}, "on_each_pair's_order": {"agree": 2, "disagree": 0, "too_close_to_tell": 1}}, "PBEsol against r²SCAN": {"on_each_member's_sign": {"agree": 3, "disagree": 0}, "on_each_pair's_order": {"agree": 2, "disagree": 0, "too_close_to_tell": 1}, "mean_difference": -0.227, "mean_absolute_difference_as_percent_of_the_mean_size": 10.4, "mean_absolute_difference_in_changes_between_members_as_percent_of_their_mean_size": 10.0}, "RPBE against r²SCAN": {"on_each_member's_sign": {"agree": 3, "disagree": 0}, "on_each_pair's_order": {"agree": 2, "disagree": 0, "too_close_to_tell": 1}, "mean_difference": -0.283, "mean_absolute_difference_as_percent_of_the_mean_size": 13.0, "mean_absolute_difference_in_changes_between_members_as_percent_of_their_mean_size": 15.6}}}]}